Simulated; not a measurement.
{"material": "Ti₂Ga on InAlAs₂(001)", "family": "metallic compounds on III–V and II–VI semiconductors", "design": {"semiconductor": "InAlAs2", "face": "(001)", "contact": "Ti2Ga"}, "name": "Ti₂Ga on InAlAs₂(001)", "semiconductor": "InAlAs2", "semiconductor_face": "(001)", "contact": "Ti2Ga", "contact_structure": "relaxed from COD 1522382", "contact_space_group": "P6_3/mmc", "spin": "none, so any magnetic order is left out", "terminating_element": null, "segregated_element": null, "method": "Periodic cells of alternating semiconductor and contact, each with two interfaces and its own orientation of the contact, which takes the strain. The learned potential PET-MAD chose each cell's endings and arrangement. Our DFT code then relaxed all but the semiconductor's middle in r²SCAN (PAW, 480 eV). A barrier joins r²SCAN's Fermi level to the bulk's HSE06 band edges through the electrostatic potential in that middle, with spin–orbit coupling in the valence edge. It and the interface energy are means of the cell's two interfaces. The interface energy is against the bulk semiconductor and the strained contact, whose strain energy is the learned potential's, at the chemical potentials given, which are in the middle of any range that is left free, and against the pure element for any added atoms. That with no reservoir has each cell at the potentials that favour it least, of those that the two crystals allow with the difference between the two mixed elements held as given. A relaxation has settled once its forces are under 0.12 eV/Å and the next step promises under 0.03 eV, or once they are under 0.35 eV/Å and two steps have gained under 0.03 eV.", "check_against_measurements": {"summary": "This method failed its comparison with measurements on such contacts. Against 47 published barriers of cleanly laid contacts on III–V crystals, nearly all pure metals and two on an antimony-covered face, it was 0.30 eV off (root mean square), and 0.19 eV too low on average. The difference between two contacts on one crystal was 0.22 eV off, which is worse than the 0.17 eV of predicting none, though the difference between two semiconductors under one metal did beat that. These compounds, the ordered alloys and interface energies are unchecked. So these values are this method's, and aren't known to be a real contact's.", "properties": {}}, "notes": ["with one cell, the barrier is that of the arrangement found, and another search could give a different one", "arsenic's chemical potential is against its layers as r²SCAN relaxed them, which lie much further apart than in grey arsenic", "every interface is clean and at 0 K; the search lets the outer 3 to 4 Å of each crystal mix, which for a reactive metal can take up most or all of the contact, as that may be only 11 Å thick", "the search is short and can miss the lowest arrangement, and the barriers have no image lowering or band bending", "the k-mesh is shifted to leave out the zone's centre, so states at a band's very edge aren't sampled; a negative barrier means that the Fermi level lies in the band, and its size is rough", "VASP supplied the band edges' small steps from the k-mesh to the true extrema, and the spin–orbit shift", "the two mixed elements' chemical potentials differ as the energies of formation of InAs and AlAs do, or as nearly as the contact allows", "InAlAs₂ is an ordered crystal, which stands for the alloy with equal parts"], "caution": "Some of these results are doubtful; see the notes after them.", "electron_barrier_eV": 0.45, "hole_barrier_eV": 0.91, "hse06_band_gap_eV": 1.36, "interface_energy_J_per_m2": 0.21, "interface_energy_with_no_reservoir_J_per_m2": 0.78, "values_are": "means over the cells", "cells_without_a_result": 0, "barrier_standard_error_eV": 0.14, "barrier_standard_error_is": "from the 0.14 eV by which such a contact's cells usually scatter", "chemical_potentials_against_the_elements_eV": {"In": -0.37, "Al": -0.85, "As": -0.37, "Ti": -0.35, "Ga": -0.69}, "cells": [{"contact_face": "(10-11)", "contact_strains_percent": [-2.0, -2.7], "area_angstrom2": 86.3, "formula": "Al20As46Ga24In20Ti59", "electron_barrier_eV": 0.45, "hole_barrier_eV": 0.91, "interface_energy_J_per_m2": 0.21, "rough_electron_barriers_at_the_semiconductors_upper_and_lower_faces_from_the_field_in_its_middle_eV": [0.54, 0.35], "k_mesh": [4, 4, 1], "largest_force_eV_per_angstrom": 0.115, "relaxation_settled": true, "thickest_mixed_layer_angstrom": 0.7, "contact_atoms": 83, "contact_atoms_over_3.6_angstrom_from_the_semiconductors": 53, "structure_from_the_learned_potential": {"lattice_angstrom": [[4.156, 8.311, 0.0], [-8.311, 4.156, 0.0], [-2.255, 1.865, 39.851]], "species": ["Ti", "Ti", "Ti", "Ga", "Ga", "Ga", "Ti", "Ti", "Ti", "Ga", "Ga", "Ga", "Ti", "Ti", "Ti", "Ti", "Ti", "Ti", "Ti", "Ti", "Ti", "As", "As", "As", "As", "As", "Ti", "Ti", "In", "In", "In", "In", "As", "As", "As", "As", "As", "In", "Al", "Al", "Al", "Al", "Al", "As", "As", "As", "As", "As", "In", "In", "In", "In", "In", "As", "As", "As", "As", "As", "Al", "Al", "Al", "Al", "Al", "As", "As", "As", "As", "As", "In", "In", "In", "In", "In", "As", "As", "As", "As", "As", "Al", "Al", "Al", "Al", "Al", "As", "As", "As", "As", "As", "In", "In", "In", "In", "In", "As", "As", "As", "As", "As", "Al", "Al", "Al", "Al", "Al", "As", "As", "As", "As", "As", "As", "Ti", "Ti", "Ti", "Ti", "Ti", "Ti", "Ti", "Ti", "Ti", "Ga", "Ga", "Ga", "Ti", "Ti", "Ti", "Ga", "Ga", "Ga", "Ti", "Ti", "Ti", "Ti", "Ti", "Ti", "Ti", "Ti", "Ti", "Ga", "Ga", "Ga", "Ti", "Ti", "Ti", "Ga", "Ga", "Ga", "Ti", "Ti", "Ti", "Ti", "Ti", "Ti", "Ti", "Ti", "Ti", "Ga", "Ga", "Ga", "Ti", "Ti", "Ti", "Ga", "Ga", "Ga", "Ti", "Ti", "Ti", "Ti", "Ti", "Ti"], "cartesian_positions_angstrom": [[-6.452, 6.038, -16.341], [-0.99, 10.247, -16.339], [0.422, 6.048, -16.297], [0.436, 3.728, -15.198], [-6.573, 3.726, -15.171], [-0.856, 7.97, -15.116], [-0.594, 1.076, -15.062], [-3.362, 9.434, -14.949], [-1.917, 5.216, -14.927], [2.473, 6.82, -14.813], [-3.08, 2.399, -14.682], [-4.438, 6.772, -14.75], [-4.383, 4.431, -13.671], [-5.831, 8.687, -13.606], [-6.808, 5.901, -13.456], [-1.472, 10.212, -13.249], [1.626, 8.598, -13.094], [0.112, 5.905, -13.209], [-1.025, 3.035, -13.105], [-2.431, 7.317, -13.115], [-4.034, 11.661, -12.973], [-3.76, 9.241, -12.235], [-2.357, 4.912, -12.153], [1.088, 3.688, -11.674], [-0.473, 8.34, -11.808], [-5.986, 4.22, -11.628], [-4.636, 6.57, -11.752], [-3.743, 2.593, -11.456], [-1.066, 1.284, -10.916], [2.1, 6.582, -10.73], [-1.996, 6.755, -10.126], [-6.369, 6.358, -9.543], [-3.882, 2.114, -8.807], [0.158, 6.249, -8.748], [-4.018, 6.277, -8.494], [-4.36, 10.373, -8.653], [-0.317, 1.972, -8.444], [-2.135, 10.345, -9.971], [-4.112, 4.066, -7.289], [-4.152, 8.381, -7.189], [-0.03, -0.1, -7.165], [-0.044, 4.214, -7.297], [0.066, 8.345, -7.372], [-6.2, 4.134, -5.932], [-6.272, 8.305, -5.925], [2.04, 8.298, -5.878], [-2.074, 4.172, -5.906], [-2.013, 8.338, -5.95], [-2.078, 10.389, -4.298], [-6.233, 6.233, -4.298], [2.078, 6.233, -4.298], [-2.078, 2.078, -4.298], [-2.078, 6.233, -4.298], [-4.156, 2.078, -2.695], [-4.156, 6.233, -2.695], [-4.156, 10.389, -2.695], [0.0, 2.078, -2.695], [0.0, 6.233, -2.695], [-4.156, 4.156, -1.348], [-4.156, 8.311, -1.348], [0.0, 0.0, -1.348], [0.0, 4.156, -1.348], [0.0, 8.311, -1.348], [-6.233, 4.156, 0.0], [-6.233, 8.311, 0.0], [2.078, 8.311, 0.0], [-2.078, 4.156, 0.0], [-2.078, 8.311, 0.0], [-2.078, 10.389, 1.603], [-6.233, 6.233, 1.603], [2.078, 6.233, 1.603], [-2.078, 2.078, 1.603], [-2.078, 6.233, 1.603], [-4.156, 2.078, 3.206], [-4.156, 6.233, 3.206], [-4.156, 10.389, 3.206], [0.0, 2.078, 3.206], [0.0, 6.233, 3.206], [-4.156, 4.156, 4.554], [-4.156, 8.311, 4.554], [0.0, 0.0, 4.554], [0.0, 4.156, 4.554], [0.0, 8.311, 4.554], [-6.217, 4.126, 5.903], [-6.248, 8.346, 5.935], [2.06, 8.314, 5.89], [-2.072, 4.126, 5.953], [-2.071, 8.308, 5.868], [-6.204, 6.223, 7.467], [-2.013, 6.266, 7.483], [-2.034, 10.344, 7.505], [1.944, 6.295, 7.547], [-2.098, 2.015, 7.564], [-4.2, 10.412, 9.004], [-4.103, 6.284, 9.065], [0.062, 1.96, 9.102], [-0.011, 10.204, 9.203], [-0.084, 6.34, 9.287], [-4.004, 4.108, 10.253], [-0.134, 4.093, 10.289], [-4.176, 8.397, 10.427], [-7.972, 4.053, 10.479], [-0.207, 8.311, 11.06], [-2.081, 3.386, 11.656], [-5.849, 4.506, 11.825], [-2.337, 9.528, 11.736], [1.512, 4.312, 12.043], [3.03, 7.455, 12.386], [-3.778, 6.971, 12.623], [-2.29, 1.243, 13.152], [-4.658, 9.263, 13.174], [-3.531, 4.675, 13.3], [0.841, 6.545, 13.444], [-0.796, 10.557, 13.486], [-6.182, 6.439, 13.586], [-0.453, 3.848, 13.614], [-7.244, 3.77, 13.771], [-1.636, 7.874, 13.702], [-0.288, 1.57, 14.92], [-1.669, 5.632, 15.002], [-2.987, 9.782, 15.084], [2.854, 7.179, 15.097], [-4.09, 7.161, 15.215], [-2.703, 2.994, 15.286], [0.447, 8.671, 15.27], [1.854, 4.54, 15.275], [-5.135, 4.512, 15.417], [0.447, 6.357, 16.458], [-6.53, 6.398, 16.509], [-0.963, 10.484, 16.552], [-2.021, 7.815, 16.789], [-3.428, 12.031, 16.778], [-0.632, 3.699, 16.79], [-3.091, 5.178, 17.101], [-4.497, 9.349, 17.076], [-1.703, 1.027, 17.037], [-4.486, 7.035, 18.17], [2.436, 7.039, 18.161], [-3.085, 2.864, 18.19], [1.408, 4.384, 18.402], [0.023, 8.528, 18.387], [-5.527, 4.376, 18.389], [-0.99, 5.886, 18.632], [-2.411, 10.024, 18.658], [0.37, 1.732, 18.651], [-2.421, 7.703, 19.772], [-3.81, 11.876, 19.761], [-1.024, 3.583, 19.782], [-4.851, 9.216, 20.034], [2.065, 9.212, 20.018], [-3.476, 5.062, 20.038], [-5.906, 6.555, 20.295], [1.015, 6.563, 20.292], [-4.534, 2.39, 20.281], [1.033, 4.255, 21.415], [-0.406, 8.388, 21.402], [-5.932, 4.237, 21.398], [-1.423, 5.738, 21.678], [-2.805, 9.9, 21.669], [-0.045, 1.595, 21.636], [-3.845, 7.241, 21.899], [3.081, 7.223, 21.88], [-2.476, 3.106, 21.882], [-5.194, 9.089, 23.062], [1.675, 9.074, 22.948], [-3.896, 4.937, 23.046], [0.634, 6.43, 23.274], [-0.762, 10.592, 23.244], [-6.295, 6.414, 23.279]]}, "structure_relaxed_in_r2scan": {"lattice_angstrom": [[4.156, 8.311, 0.0], [-8.311, 4.156, 0.0], [-2.213, 1.874, 39.809]], "species": ["Ti", "Ti", "Ti", "Ga", "Ga", "Ga", "Ti", "Ti", "Ti", "Ga", "Ga", "Ga", "Ti", "Ti", "Ti", "Ti", "Ti", "Ti", "Ti", "Ti", "Ti", "As", "As", "As", "As", "As", "Ti", "Ti", "In", "In", "In", "In", "As", "As", "As", "As", "As", "In", "Al", "Al", "Al", "Al", "Al", "As", "As", "As", "As", "As", "In", "In", "In", "In", "In", "As", "As", "As", "As", "As", "Al", "Al", "Al", "Al", "Al", "As", "As", "As", "As", "As", "In", "In", "In", "In", "In", "As", "As", "As", "As", "As", "Al", "Al", "Al", "Al", "Al", "As", "As", "As", "As", "As", "In", "In", "In", "In", "In", "As", "As", "As", "As", "As", "Al", "Al", "Al", "Al", "Al", "As", "As", "As", "As", "As", "As", "Ti", "Ti", "Ti", "Ti", "Ti", "Ti", "Ti", "Ti", "Ti", "Ga", "Ga", "Ga", "Ti", "Ti", "Ti", "Ga", "Ga", "Ga", "Ti", "Ti", "Ti", "Ti", "Ti", "Ti", "Ti", "Ti", "Ti", "Ga", "Ga", "Ga", "Ti", "Ti", "Ti", "Ga", "Ga", "Ga", "Ti", "Ti", "Ti", "Ti", "Ti", "Ti", "Ti", "Ti", "Ti", "Ga", "Ga", "Ga", "Ti", "Ti", "Ti", "Ga", "Ga", "Ga", "Ti", "Ti", "Ti", "Ti", "Ti", "Ti"], "cartesian_positions_angstrom": [[-6.477, 6.049, -16.309], [-0.987, 10.244, -16.291], [0.404, 6.05, -16.289], [0.43, 3.745, -15.182], [-6.587, 3.733, -15.157], [-0.869, 7.959, -15.082], [-0.595, 1.092, -15.024], [-3.399, 9.463, -14.949], [-1.937, 5.213, -14.924], [2.467, 6.819, -14.809], [-3.082, 2.443, -14.619], [-4.44, 6.802, -14.698], [-4.445, 4.449, -13.643], [-5.836, 8.729, -13.574], [-6.833, 5.929, -13.45], [-1.459, 10.185, -13.219], [1.528, 8.574, -13.166], [0.074, 5.898, -13.174], [-0.995, 3.091, -13.061], [-2.401, 7.336, -13.051], [-4.053, 11.66, -12.962], [-3.748, 9.252, -12.21], [-2.4, 4.918, -12.162], [1.092, 3.714, -11.631], [-0.454, 8.367, -11.669], [-5.988, 4.238, -11.603], [-4.634, 6.658, -11.692], [-3.736, 2.589, -11.491], [-1.077, 1.256, -10.989], [2.09, 6.558, -10.84], [-1.946, 6.652, -10.116], [-6.391, 6.292, -9.569], [-3.841, 2.127, -8.773], [0.208, 6.235, -8.723], [-4.025, 6.284, -8.505], [-4.351, 10.359, -8.67], [-0.353, 1.948, -8.472], [-2.091, 10.387, -9.947], [-4.111, 4.084, -7.29], [-4.146, 8.378, -7.196], [-0.02, -0.112, -7.185], [-0.031, 4.189, -7.305], [0.07, 8.344, -7.372], [-6.202, 4.142, -5.922], [-6.264, 8.302, -5.914], [2.053, 8.297, -5.873], [-2.068, 4.169, -5.9], [-2.012, 8.33, -5.936], [-2.078, 10.389, -4.298], [-6.233, 6.233, -4.298], [2.078, 6.233, -4.298], [-2.078, 2.078, -4.298], [-2.078, 6.233, -4.298], [-4.156, 2.078, -2.695], [-4.156, 6.233, -2.695], [-4.156, 10.389, -2.695], [0.0, 2.078, -2.695], [0.0, 6.233, -2.695], [-4.156, 4.156, -1.348], [-4.156, 8.311, -1.348], [0.0, 0.0, -1.348], [0.0, 4.156, -1.348], [0.0, 8.311, -1.348], [-6.233, 4.156, 0.0], [-6.233, 8.311, 0.0], [2.078, 8.311, 0.0], [-2.078, 4.156, 0.0], [-2.078, 8.311, 0.0], [-2.078, 10.389, 1.603], [-6.233, 6.233, 1.603], [2.078, 6.233, 1.603], [-2.078, 2.078, 1.603], [-2.078, 6.233, 1.603], [-4.156, 2.078, 3.206], [-4.156, 6.233, 3.206], [-4.156, 10.389, 3.206], [0.0, 2.078, 3.206], [0.0, 6.233, 3.206], [-4.156, 4.156, 4.554], [-4.156, 8.311, 4.554], [0.0, 0.0, 4.554], [0.0, 4.156, 4.554], [0.0, 8.311, 4.554], [-6.22, 4.119, 5.9], [-6.244, 8.336, 5.919], [2.062, 8.313, 5.882], [-2.074, 4.124, 5.938], [-2.075, 8.309, 5.864], [-6.2, 6.217, 7.465], [-2.027, 6.261, 7.477], [-2.037, 10.338, 7.516], [1.949, 6.28, 7.53], [-2.119, 2.016, 7.559], [-4.209, 10.408, 9.003], [-4.11, 6.276, 9.07], [0.054, 1.96, 9.085], [-0.022, 10.172, 9.203], [-0.083, 6.298, 9.248], [-4.027, 4.088, 10.261], [-0.155, 4.072, 10.321], [-4.137, 8.387, 10.427], [-8.003, 4.072, 10.48], [-0.2, 8.177, 11.054], [-2.118, 3.323, 11.639], [-5.903, 4.456, 11.814], [-2.247, 9.468, 11.686], [1.461, 4.35, 12.096], [3.022, 7.457, 12.379], [-3.787, 6.988, 12.623], [-2.291, 1.224, 13.188], [-4.647, 9.282, 13.139], [-3.544, 4.678, 13.273], [0.819, 6.58, 13.479], [-0.809, 10.585, 13.529], [-6.197, 6.458, 13.571], [-0.534, 3.852, 13.648], [-7.262, 3.801, 13.819], [-1.615, 7.892, 13.647], [-0.29, 1.584, 14.921], [-1.691, 5.676, 14.991], [-2.976, 9.798, 15.069], [2.845, 7.189, 15.088], [-4.088, 7.181, 15.225], [-2.698, 3.028, 15.281], [0.429, 8.686, 15.287], [1.848, 4.556, 15.261], [-5.143, 4.518, 15.414], [0.453, 6.365, 16.479], [-6.52, 6.418, 16.504], [-0.95, 10.509, 16.582], [-2.018, 7.832, 16.793], [-3.416, 12.035, 16.813], [-0.644, 3.708, 16.751], [-3.086, 5.2, 17.091], [-4.483, 9.364, 17.058], [-1.69, 1.03, 17.038], [-4.48, 7.051, 18.165], [2.442, 7.044, 18.16], [-3.067, 2.88, 18.177], [1.425, 4.39, 18.418], [0.034, 8.542, 18.397], [-5.531, 4.377, 18.397], [-0.986, 5.89, 18.639], [-2.407, 10.031, 18.678], [0.376, 1.739, 18.647], [-2.419, 7.707, 19.772], [-3.81, 11.888, 19.766], [-1.022, 3.58, 19.777], [-4.847, 9.215, 20.039], [2.075, 9.222, 20.011], [-3.466, 5.072, 20.031], [-5.895, 6.56, 20.281], [1.033, 6.574, 20.285], [-4.508, 2.411, 20.278], [1.043, 4.262, 21.397], [-0.392, 8.406, 21.378], [-5.922, 4.245, 21.393], [-1.402, 5.757, 21.661], [-2.797, 9.899, 21.656], [-0.024, 1.607, 21.653], [-3.839, 7.244, 21.893], [3.104, 7.227, 21.889], [-2.459, 3.124, 21.885], [-5.188, 9.087, 23.051], [1.685, 9.09, 22.924], [-3.89, 4.944, 23.039], [0.659, 6.451, 23.243], [-0.738, 10.617, 23.251], [-6.28, 6.418, 23.271]]}}], "notes_on_the_results": {"notes": ["in cell 1 the two interfaces together are rich in the semiconductor's anions, as the search could choose among a face's endings and add atoms; a real contact with fewer to draw on could have another barrier", "the search could add or remove atoms at the chemical potentials given, as if from a reservoir, and the interface energy includes what that gained; had the two crystals been their only source, with pure elements left over or the alloy's proportions shifted, the same cells would give 0.78 J/m², or less if those elements reacted in turn", "along (001) this ordered alloy is a stack of pure planes, and the search tried only three of each face's four endings, so which parent compound's layer meets the contact, and a surplus of up to a plane, may come from that limit or from only a slight preference"]}, "run_times": ["structure search with the learned potential PET-MAD (169 atoms): 1,037 s on 16 vCPUs (AMD EPYC).", "r²SCAN relaxation in our DFT code (169 atoms): 175 s on 16 vCPUs (AMD EPYC).", "r²SCAN single point in our DFT code (169 atoms): 1,044 s on 60 vCPUs (Intel Xeon)."]}